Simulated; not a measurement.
{"formula": "NaLaGa4S8", "space_group": "Fddd", "property": "point defect", "of": {"defect": "F on S's site", "site": ["S", "32h", 0.0034, 0.3438, 0.4974]}, "method": {"name": "r²SCAN supercell at one k-point, searched from several starting structures in PBEsol, corrected for its size, and set against HSE06's band edges", "program": "VASP 6.6.1, with our DFT code for the band edges and the permittivity, and pydefect 0.10.1 for the correction"}, "notes": ["The remaining notes are on the crystal's structure and ground state.", "The gap in r²SCAN is typically 20 to 30% too narrow, by our tests."], "caution": "Some of these results are doubtful; see the notes after them.", "structure": {"origin_choice": 2, "cell": {"a": 12.205, "b": 20.365, "c": 20.518}, "sites": [["Na", "16g", 0.125, 0.125, 0.3719], ["La", "8a", 0.125, 0.125, 0.125], ["La", "8b", 0.125, 0.125, 0.625], ["Ga", "32h", 0.0855, 0.3047, 0.2501], ["Ga", "32h", 0.1244, 0.2612, 0.7522], ["S", "32h", 0.0034, 0.3438, 0.4974], ["S", "32h", 0.0022, 0.0016, 0.0838], ["S", "32h", 0.0042, 0.0019, 0.5834], ["S", "32h", 0.0149, 0.0802, 0.751]], "relaxed_in": "r²SCAN", "starting_structure": "a calculated one from the Materials Project"}, "values": {"host_band_gap_eV": 3.22, "stable_charges": null, "transition_levels": [{"charges": "+1/0", "above_valence_band_eV": null, "below_conduction_band_eV": null}, {"charges": "0/-1", "above_valence_band_eV": null, "below_conduction_band_eV": null}], "formation_energy_with_fermi_level_at_valence_band_top_eV": {"+1": -0.44, "0": null, "-1": 4.23}, "formation_energy_with_fermi_level_in_mid_gap_eV": null, "growth_for_these_energies": {"favours_the_defect": "most", "chemical_potentials_from_elements_at_0_K_eV": {"F": -4.36, "S": -1.11}, "in_equilibrium_with": ["solid LaF₃ from the Materials Project", "solid GaS from the Materials Project", "solid NaGaS₂ (structure by analogy)"]}, "unpaired_electrons": {"+1": 0, "0": 1, "-1": 0}}, "ground_state": {"method": "r²SCAN", "program": "our DFT code", "energy_above_hull_meV_per_atom": 0, "magnetic_order": "none"}, "notes_on_the_results": {"notes": ["Charges from +1 to −1 were calculated, in a supercell of 56 atoms whose images lie 11.9 Å apart. There, at one mean-value k-point, away from Γ, VASP relaxed 14 defect structures with PBEsol, and then, with r²SCAN, the best at each charge that the defect held. A relaxation stops, often at its first step in the second functional, once it is predicted to gain under 4 meV more in the first or 8 meV in the second, and that gain is counted. One that runs out of steps may have up to 50 meV left. The size correction (after Kumagai and Oba) uses a static permittivity of 9.1 to 11.0 by axis. Of three sites it is on the one that is lowest at a charge of +1, by 0.00 and 0.13 eV in PBEsol. Its other charges were started only there, and on another site its levels may differ. Of the four sites that S has, only three were calculated.", "Aligned by the mean electrostatic potential, HSE06's valence-band top lies 0.40 eV below r²SCAN's, and its conduction-band bottom 0.25 eV above r²SCAN's, whose gap is 2.58 eV with the supercell's settings. Unless it is said below, a deep level stays put while those edges move, so its depth changes by that edge's shift.", "At a charge of +1, it has 1 Ga at 1.91 Å and 1 La at 2.52 Å, where S had 2 Ga at 2.25 to 2.30 Å, 1 La at 3.03 Å and 1 Na at 3.06 Å (of which 1 Na is now 3.93 Å away and 1 Ga is now 3.56 Å away), and lies 0.8 Å off the site, and one Ga atom has moved 1.0 Å away from the defect's site. At a charge of −1, it has 1 La at 2.19 Å and 1 Ga at 2.33 Å, where S had 2 Ga at 2.25 to 2.30 Å, 1 La at 3.03 Å and 1 Na at 3.06 Å (of which 1 Na is now 3.89 Å away and 1 Ga is now 2.72 Å away), and lies 1.1 Å off the site. At a charge of 0 the defect has the localised electron. 46% of its orbital is on one Ga, with 35% in all on three S nearby. The Ga's bond to F, of 1.91 Å, lengthens by 0.78 Å, and its 3 bonds to S, of 2.27 to 2.30 Å, lengthen by between 0.07 and 0.11 Å. The Ga moves 0.24 Å relative to those neighbours.", "The following capture's numbers are only for information, and aren't settled, since the energy of one of its two charges isn't. At a charge of 0 the defect can capture a hole from the valence-band top, which frees 2.30 eV. The atoms then move, by 10.4 amu^½ Å in mass-weighted distance, and give 1.20 eV to phonons, so the emission peaks at 1.10 eV. Of that relaxation, 0.16 eV is the correction for the cell's size, mostly for the ions' polarisation beyond it. The motion and its forces are only those within the cell. By the forces that set off that motion, the phonons' mean energy is 24 meV, and so the Huang–Rhys factor is 51. That makes the band 0.40 eV wide at half its height in the cold, and 0.61 eV at 300 K. The two states' parabolas cross 0.25 eV up, which is the classical barrier to capture without light. Any error in HSE06's gap passes into these energies.", "Much of the conduction-band bottom lies on La, whose 4f levels r²SCAN misplaces, so the defect's levels are less sure than usual.", "At a charge of 0 the electron is loosely trapped. In our tests such ones came out up to 1.1 eV deeper than in HSE06, so that charge's energy and levels aren't settled. That charge may be the lowest in mid-gap, so the energy there isn't settled.", "These numbers aren't settled, and are only for information. The charges that came out stable are +1, 0 and −1. With the Fermi level at the valence-band top, the formation energy came out at 1.86 eV at a charge of 0. A localised carrier's energy is from an orbital of the distorted cell without it, and moves with its band edge from r²SCAN to HSE06. Counted from the valence-band top, the runs put the level (+1/0) at 2.30 eV and the level (0/−1) at 2.37 eV. In mid-gap the formation energy came out at 1.17 eV.", "F₂ is taken as no richer than at 1000 K and 1 bar, and all else is at 0 K. With the Fermi level less than 0.44 eV above the valence-band top its energy is below zero, so it would form until it had pushed the Fermi level back.", "Only the nearest neighbours are listed, so longer bonds may be left out. HSE06 often makes so wide a gap too narrow, by a few tenths of an eV or, in the widest, by over 2 eV, so levels may lie further from one edge or both than is given, and one just inside the true gap may be missed. The edges' error also passes into the formation energies of charged states, and of those with a shallow or localised carrier."], "on_the_method": {"known_error": "Twenty donors' levels were 0.15 eV from measured ones on average, but the seven deeper than 0.1 eV were 0.4 off and the worst 1.4; formation energies were 0.5 eV off for Schottky and Frenkel pairs, nearly all in halides, and a like calculation of neutral oxygen vacancies was 0.8 eV off."}}, "run_times": {"this_property": ["Our DFT code, r²SCAN single point (56 atoms, 2×2×2 k-mesh): 27 s on 4 vCPUs (AMD EPYC).", "Our DFT code, HSE06 single point (56 atoms, 4 k-points): 2.7 min on 32 vCPUs (Intel Xeon).", "Our DFT code, r²SCAN single point with band energies (56 atoms, 3×3×3 k-mesh, bands at 4 k-points): 14 s on 16 vCPUs (AMD EPYC).", "Our DFT code, r²SCAN DFPT Γ-point phonons, permittivity and Born charges with their ground state (56 atoms, 16 k-points, further k-points of its own for the field's response): 8.1 min on 16 vCPUs (AMD EPYC).", "pydefect, finite-size charge corrections, 19 runs: 1 to 3 s each on 4 vCPUs (AMD EPYC), summing to 41 s.", "Its runs, timed or not, include those on the perfect crystal, and any on an element, but not those behind its hull of competing phases."]}}